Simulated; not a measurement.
{"formula": "MgCO3", "space_group": "R-3c", "property": "the electronic and static permittivities, Born charges and optical vibrations at Γ", "method": {"name": "the dielectric response, starting from the crystal as relaxed in r²SCAN0", "program": "our DFT code", "run_in": "r²SCAN0", "as_run": ["Our DFT code calculated the response to a field and the vibrations at Γ by perturbation theory in r²SCAN0, for the relaxed crystal."], "by_quantity": ["birefringence: r²SCAN0, of the electrons alone, at long wavelengths; in size", "refractive index: r²SCAN0, of the electrons alone, at long wavelengths"], "in_general": "Perturbation theory gives the electronic permittivity and, except in most magnets, the Born charges. Where it can't take the ground state's functional, another stands in. Harmonic vibrations give the ions' part. Against measurements, r²SCAN's electronic permittivity was typically 5% off (HSE06's 2%), at worst 31% high or 66% low, and the top frequency 3%. Across 120 crystals, r²SCAN's static permittivity was typically 4% off below 20, and 21% above. Our DFT code gives the electrons' response and force constants. A repeat uses VASP. Our own scripts take slopes where runs give only forces or Berry phases, impose symmetry and sum rules, find the modes, and apply Gonze and Lee's formulas."}, "notes": ["Our DFT code calculated the response to a field and the vibrations at Γ by perturbation theory in r²SCAN0, for the relaxed crystal."], "structure": {"cell": {"a": 4.604, "c": 14.885}, "sites": [["Mg", "6b", 0, 0, 0], ["C", "6a", 0, 0, 0.25], ["O", "18e", 0.2766, 0, 0.25]], "relaxed_in": "r²SCAN0", "starting_structure": "a measured one from the Crystallography Open Database"}, "values": {"electronic_permittivity": 2.56, "static_permittivity": 6.3, "refractive_index": 1.599, "birefringence": 0.161, "lowest_optical_vibration_at_Γ_in_cm⁻¹": 224, "highest_vibration_at_Γ_without_the_longitudinal_shift_in_cm⁻¹": 1520, "highest_vibration_at_Γ_with_the_longitudinal_shift_in_cm⁻¹": 1676}, "notes_on_the_results": {"notes": ["Electronic permittivity ε∞, with the ions held: 2.73 in the plane of a and b and 2.22 along c, with a mean of 2.56. Well below the gap and above the vibrations, the mean gives a refractive index of 1.599, and the birefringence is 0.161, with the lower index for a field along c.", "Born charges in e, as means over directions: Mg +2.21, C +2.30 (principal values +0.63, +3.14 and +3.14), O −1.51 (principal values −2.41, −1.25 and −0.86).", "Static permittivity, with the ions free and the cell held: 6.77 in the plane of a and b and 5.33 along c, with a mean of 6.29. Of the 3.73 that the ions add to the mean, 1.49 comes from the vibration at 375 cm⁻¹ (kinetic energy 58% Mg and 38% O), 0.65 from that at 243 cm⁻¹ (65% O and 34% Mg) and 0.52 from that at 237 cm⁻¹ (83% O and 17% Mg). The polar vibrations' mean frequency, weighted by what each adds and taken over inverse squares, is 323 cm⁻¹.", "Optical vibrations at Γ, without the longitudinal shift, run from 224 to 1520 cm⁻¹, and number 27. The lowest one's kinetic energy is 82% O and 18% C, and the highest one's 75% C and 25% O. With the field that a long polar wave brings, the highest frequency in any direction is 1676 cm⁻¹."]}, "run_times": {"this_calculation": ["Our DFT code, r²SCAN0 DFPT Γ-point phonons with their ground state (10 atoms, 100 k-points): 3.4 min on 16 vCPUs (Intel Xeon).", "Our DFT code, r²SCAN0 single point (10 atoms, 25 k-points): 5 s on 16 vCPUs (Intel Xeon).", "Our DFT code, r²SCAN0 DFPT permittivity and Born charges with their ground state (10 atoms, 25 k-points): 34 s on 16 vCPUs (AMD EPYC).", "Together these used 65 vCPU-minutes."]}}